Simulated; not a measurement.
{"formula": "RbTiO(PO4)", "space_group": "Pna2_1", "property": "point defect", "of": {"defect": "Cr on Ti's site", "site": ["Ti", "4a", 0.1287, 0.4986, 0.5675]}, "method": {"name": "r²SCAN supercell at one k-point, searched from several starting structures in PBEsol, corrected for its size, and set against HSE06's band edges", "program": "VASP 6.6.1, with our DFT code for the band edges and the permittivity, and pydefect 0.10.1 for the correction", "known_error": "Twenty-nine levels of Ti to Cu, nearly all in tetrahedral semiconductors, were 0.2 eV from measured ones on average, but both in gaps of over 3.5 eV were 0.8 too high; formation energies were 0.5 eV off for Schottky and Frenkel pairs, nearly all in halides, and a like calculation of neutral oxygen vacancies was 0.8 eV off."}, "notes": ["Only the nearest neighbours are listed, so longer bonds may be left out.", "The remaining notes are on the crystal's structure and ground state.", "In a wide-gap oxide of Ti, V, Nb, Ta, Mo or W, the gap in r²SCAN is typically 0 to 15% below the measured edge of absorption, by our tests."], "caution": "Some of these results are doubtful; see the notes after them.", "structure": {"cell": {"a": 12.981, "b": 6.525, "c": 10.551}, "sites": [["Rb", "4a", 0.1064, 0.1912, 0], ["Rb", "4a", 0.1165, 0.7828, 0.2487], ["Ti", "4a", 0.1287, 0.4986, 0.5675], ["Ti", "4a", 0.2466, 0.7622, 0.817], ["P", "4a", 0.0004, 0.3351, 0.3123], ["P", "4a", 0.1799, 0.0029, 0.5602], ["O", "4a", 0.0138, 0.4804, 0.4244], ["O", "4a", 0.0139, 0.5388, 0.6894], ["O", "4a", 0.095, 0.8035, 0.8337], ["O", "4a", 0.0978, 0.203, 0.292], ["O", "4a", 0.1133, 0.1922, 0.5887], ["O", "4a", 0.1141, 0.8136, 0.5301], ["O", "4a", 0.2208, 0.4589, 0.4306], ["O", "4a", 0.2227, 0.5511, 0.6837], ["O", "4a", 0.249, 0.4596, 0.1742], ["O", "4a", 0.2488, 0.5438, 0.9449]], "relaxed_in": "r²SCAN", "starting_structure": "a measured one from the Crystallography Open Database"}, "values": {"stable_charges": null, "transition_levels": null, "formation_energy_with_fermi_level_at_valence_band_top_eV": null, "formation_energy_with_fermi_level_in_mid_gap_eV": null}, "ground_state": {"method": "r²SCAN", "program": "our DFT code", "energy_above_hull_meV_per_atom": 0, "magnetic_order": "none"}, "notes_on_the_results": {"notes": ["Charges from +2 to −2 were calculated, in a supercell of 128 atoms whose images lie 12.4 Å apart. There, at one mean-value k-point, away from Γ, VASP relaxed 33 defect structures with PBEsol, and then, with r²SCAN, the best at each charge that the defect held. A relaxation stops, often at its first step in the second functional, once it is predicted to gain under 4 meV more in the first or 8 meV in the second, and that gain is counted. One that runs out of steps may have up to 50 meV left. The size correction (after Kumagai and Oba) uses a static permittivity of 13 to 28 by axis. Of two sites it is on the one that is lowest at a charge of +2, by 0.35 eV in PBEsol. Its other charges were started only there, and on another site its levels may differ.", "The band edges are HSE06's, by our DFT code, 4.8 eV apart. Aligned by the mean electrostatic potential, HSE06's valence-band top lies 0.77 eV below r²SCAN's, and its conduction-band bottom 0.50 eV above r²SCAN's, whose gap is 3.52 eV with the supercell's settings. Unless it is said below, a deep level stays put while those edges move, so its depth changes by that edge's shift.", "The defect's levels aren't settled, since at a charge of −2 a run didn't finish or didn't settle.", "The study goes on without counting those runs of the defect, so none of the numbers below is settled. That leaves no calculated state at a charge of −2, though one there may be stable. It may lie far lower, so any formation energy below may be far too high, and any charge beyond those that were calculated is a guess. As the Fermi level rises through the gap, the defect's charge goes from +2 to +1, then 0, then −1. (+2/+1) lies 1.19 eV above the valence-band top and 3.60 eV below the conduction-band bottom. (+1/0) lies 1.95 eV above the valence-band top and 2.84 eV below the conduction-band bottom. (0/−1) lies 2.55 eV above the valence-band top and 2.24 eV below the conduction-band bottom.", "At a charge of +2, it has 6 O at 1.63 to 2.04 Å, where Ti had 6 O at 1.76 to 2.13 Å. At a charge of +1, with one unpaired electron and 83% of the atoms' spin on one Cr, it has 6 O at 1.63 to 2.06 Å, where Ti had 6 O at 1.76 to 2.13 Å. At a charge of 0, with two unpaired electrons and 92% of the atoms' spin on one Cr, it has 6 O at 1.75 to 2.05 Å, where Ti had 6 O at 1.76 to 2.13 Å. At a charge of −1, with three unpaired electrons and 94% of the atoms' spin on one Cr, it has 6 O at 1.90 to 2.08 Å, where Ti had 6 O at 1.76 to 2.13 Å.", "Formation energy, not settled: 0.27 eV with the Fermi level in mid-gap (−2.86 eV at the valence-band top and −1.96 eV at the conduction-band bottom), under the conditions of growth that favour the defect most, with chemical potentials, counted from the elements at 0 K, of −4.44 eV for Cr and −8.09 eV for Ti, in equilibrium with O₂ gas at 1000 K and 1 bar, solid Cr₂O₃ from the Materials Project, solid Rb₂CrO₄ from the Materials Project and solid RbCrP₂O₇ from the Materials Project. Where the energy is below zero, the defect would form until it had moved the Fermi level.", "At a charge of −1 the defect can capture a hole from the valence-band top, which frees 2.55 eV. Its luminescence isn't settled, since its levels aren't, so these numbers are only for information. The atoms then move, by 1.8 amu^½ Å in mass-weighted distance, and give 1.07 eV to phonons, so the emission peaks at 1.48 eV. Of that relaxation, 0.36 eV is the correction for the cell's size, mostly for the ions' polarisation beyond it. The motion and its forces are only those within the cell. By the forces that set off that motion, the phonons' mean energy is 87 meV, and so the Huang–Rhys factor is 12. That makes the band 0.72 eV wide at half its height in the cold, and 0.75 eV at 300 K. The two states' parabolas cross 0.51 eV up, which is the classical barrier to capture without light. Any error in HSE06's gap passes into these energies.", "At a charge of 0, −1 and −2 at least one starting structure didn't settle, or rearranged the whole cell, and is left out. Where Cr has a partly filled d or f shell, its levels are less sure, since r²SCAN misplaces such a shell."]}, "run_times": {"this_property": ["Our DFT code, r²SCAN single point (64 atoms, 12 k-points): 22 s on 4 vCPUs (AMD EPYC).", "Our DFT code, HSE06 single point (64 atoms, 8 k-points): 4.4 min on 32 vCPUs (Intel Xeon).", "Our DFT code, r²SCAN single point with band energies (64 atoms, 45 k-points, bands at 4 k-points): 23 s on 16 vCPUs (AMD EPYC).", "Our DFT code, r²SCAN DFPT Γ-point phonons, permittivity and Born charges with their ground state (64 atoms, 12 k-points, further k-points of its own for the field's response): 13 min on 16 vCPUs (Intel Xeon).", "pydefect, finite-size charge corrections, 24 runs: 2 s each on 4 vCPUs, summing to 48 s.", "Its runs, timed or not, include those on the perfect crystal, and any on an element, but not those behind its hull of competing phases."]}}